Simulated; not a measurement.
{"formula": "Nd2Ti2O5S2", "space_group": "I4/mmm", "property": "electric field gradients and quadrupole couplings", "method": {"name": "r²SCAN", "program": "our DFT code", "known_error": "In our tests on 74 crystals, 83 quadrupole couplings of various elements lay typically 10% from the measured ones, and within 25% four times in five, though small ones can be far off."}, "notes": ["The gradients are for atoms at rest. Vzz is the tensor's principal value of largest size. A coupling is the size of eQVzz/h, for the isotope's tabulated quadrupole moment Q (Stone, IAEA, INDC(NDS)-0833, 2021). A site's number counts its element's sites in the structure's order.", "Any hyperfine field from the 4f moments of Nd is left out.", "The remaining notes are on the crystal's structure and ground state.", "Nd is calculated as trivalent, with its 4f electrons held in the core, so their moment and levels are left out. Its PAW file is pslibrary's, regenerated with an added f projector that was set by agreement with VASP.", "The gap in r²SCAN is typically 20 to 30% too narrow, by our tests."], "structure": {"cell": {"a": 3.847, "c": 23.306}, "sites": [["Nd", "4e", 0, 0, 0.3349], ["Ti", "4e", 0, 0, 0.0769], ["O", "2a", 0, 0, 0], ["O", "8g", 0, 0.5, 0.0958], ["S", "4e", 0, 0, 0.2032]], "relaxed_in": "r²SCAN", "starting_structure": "a measured one from the Crystallography Open Database"}, "values": {"sites": {"Nd": {"Vzz_1e21_V_per_m2": null}, "Ti": {"Vzz_1e21_V_per_m2": 2.5, "asymmetry": 0.0, "Vzz_axis": "along c (towards a neighbouring O)", "isotope": "49Ti", "quadrupole_coupling_size_MHz": 14.9, "highest_NQR_line_MHz": 3.2}, "O1": {"Vzz_1e21_V_per_m2": 2.03, "asymmetry": 0.0, "isotope": "17O", "quadrupole_coupling_size_MHz": 1.25, "highest_NQR_line_MHz": 0.376}, "O2": {"Vzz_1e21_V_per_m2": 3.43, "asymmetry": 0.34, "isotope": "17O", "quadrupole_coupling_size_MHz": 2.12, "highest_NQR_line_MHz": 0.623}, "S": {"Vzz_1e21_V_per_m2": 1.42, "asymmetry": 0.0, "isotope": "33S", "quadrupole_coupling_size_MHz": 2.39, "highest_NQR_line_MHz": 1.19}}}, "ground_state": {"method": "r²SCAN", "program": "our DFT code", "energy_above_hull_meV_per_atom": 0, "magnetic_order_without_4f_moments": "none"}, "notes_on_the_results": {"notes": ["In 10²¹ V/m², Vzz comes out as +5.68 (asymmetry 0.00) at Nd. That isn't given as a value, since the 4f electrons are frozen as a round shell, which leaves out their own gradient."]}, "run_times": {"this_property": ["Our DFT code, r²SCAN single point with electric field gradients (11 atoms, 256 k-points): 10 s on 4 vCPUs (AMD EPYC)."]}}